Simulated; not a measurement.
{"formula": "Bi2ZnO6", "space_group": "P-31m", "property": "phonon spectrum", "method": {"name": "harmonic phonons by finite displacements in r²SCAN", "program": "The DFT code for the forces and phonopy 4.13 for the interpolation, with our own scripts for the force constants and sums", "known_error": "In our tests of r²SCAN on insulators without moments, the highest optical frequency at Γ, without any longitudinal shift, was typically 1.3% from the measured one (91 crystals) and the entropy at 298 K 1.2% (62), with nine in ten within about 6 and 4%, but one soft polar mode was 30% too low."}, "notes": ["The force constants are from frozen waves at 4 distinct wavevectors, on a superlattice that is at least 8 Å across.", "On a superlattice under 10 Å across the displacements may be off by 5% or more, since it has few of the long waves on which they rest.", "The sums over the modes are given whether or not the crystal survives to each temperature, and leave out anharmonicity and thermal expansion.", "An instability between the calculated wavevectors could be missed, as could a weak one to a uniform strain.", "The Debye temperature is that of a Debye spectrum with the same mean frequency, and can lie far from the usual one, which rests on the sound waves.", "The dispersion's lines are in the reciprocal axes of the conventional cell, and run from Γ up to the wave that doubles the primitive cell. A point with * is interpolated, which is least sure for the lowest branches, and can make a real mode imaginary. On a superlattice under 10 Å across, a low mode with * can be off by half or more, as one was in our test of HfVGe. Without the LO–TO splitting, its longitudinal modes may be too low at ζ = 0, and any interpolated point is less sure.", "The vibrations are calculated without spin–orbit coupling, which can shift them with such heavy atoms.", "The remaining notes are on the crystal's structure and ground state.", "The gap of an oxide of Zn, Cd, In or tetravalent Sn in r²SCAN is often half the real one."], "caution": "Some of these results are doubtful; see the notes after them.", "structure": {"cell": {"a": 5.451, "c": 4.469}, "sites": [["Bi", "2c", "1/3", "2/3", 0], ["Zn", "1b", 0, 0, 0.5], ["O", "6k", 0.3397, 0, 0.2492]], "relaxed_in": "r²SCAN", "starting_structure": "a calculated one from the Alexandria database"}, "values": {"has_imaginary_modes": false, "highest_frequency_cm-1": 596, "optical_frequencies_at_gamma_cm-1": [41, 108, 128, 128, 204, 204, 206, 252, 252, 267, 267, 358, 437, 437, 451, 460, 461, 461, 514, 514, 522, 522, 557, 557], "frequencies_at_zone_boundary_cm-1": {"A": [51, 51, 81, 103, 120, 120, 153, 171, 171, 216, 216, 288, 298, 298, 313, 425, 425, 426, 426, 468, 468, 494, 534, 538, 561, 561, 574], "M": [53, 60, 71, 102, 104, 114, 151, 167, 185, 193, 243, 257, 288, 314, 341, 398, 426, 460, 463, 490, 496, 497, 528, 533, 560, 562, 570], "L": [58, 75, 81, 101, 121, 125, 136, 172, 179, 209, 214, 249, 263, 302, 368, 429, 430, 440, 449, 468, 478, 501, 513, 531, 554, 571, 589]}, "dispersion_cm-1": {"(ζ, 0, 0)": {"ζ = 0": [0, 0, 0, 41, 108, 128, 128, 204, 204, 206, 252, 252, 267, 267, 358, 437, 437, 451, 460, 461, 461, 514, 514, 522, 522, 557, 557], "ζ = 1/4*": [30, 49, 55, 86, 106, 117, 117, 193, 194, 203, 245, 257, 281, 296, 349, 412, 440, 457, 460, 476, 487, 508, 508, 526, 529, 559, 575], "ζ = 1/2": [53, 60, 71, 102, 104, 114, 151, 167, 185, 193, 243, 257, 288, 314, 341, 398, 426, 460, 463, 490, 496, 497, 528, 533, 560, 562, 570]}, "(ζ, ζ, 0)": {"ζ = 0": [0, 0, 0, 41, 108, 128, 128, 204, 204, 206, 252, 252, 267, 267, 358, 437, 437, 451, 460, 461, 461, 514, 514, 522, 522, 557, 557], "ζ = 1/3*": [66, 66, 89, 101, 107, 107, 156, 156, 197, 205, 205, 252, 305, 305, 344, 404, 436, 436, 474, 474, 488, 525, 526, 526, 568, 568, 574], "ζ = 1/2": [53, 60, 71, 102, 104, 114, 151, 167, 185, 193, 243, 257, 288, 314, 341, 398, 426, 460, 463, 490, 496, 497, 528, 533, 560, 562, 570]}, "(0, 0, ζ)": {"ζ = 0": [0, 0, 0, 41, 108, 128, 128, 204, 204, 206, 252, 252, 267, 267, 358, 437, 437, 451, 460, 461, 461, 514, 514, 522, 522, 557, 557], "ζ = 1/4*": [36, 36, 64, 74, 124, 124, 138, 195, 195, 221, 221, 237, 289, 289, 344, 430, 430, 458, 458, 468, 468, 475, 489, 550, 552, 552, 570], "ζ = 1/2": [51, 51, 81, 103, 120, 120, 153, 171, 171, 216, 216, 288, 298, 298, 313, 425, 425, 426, 426, 468, 468, 494, 534, 538, 561, 561, 574]}}, "density_of_states": {"bin_width_cm-1": 40, "percent_of_modes": [1, 10, 8, 7, 7, 8, 5, 6, 3, 1, 7, 13, 8, 9, 8]}, "mean_frequency_cm-1": 318, "mean_frequency_by_element_cm-1": {"Bi": 148, "Zn": 123, "O": 407}, "debye_temperature_of_the_mean_frequency_K": 610, "widest_gap_cm-1": 18, "branch_groups": [{"branches": 15, "range_cm-1": [0, 380], "kinetic_energy_percent": {"O": 43, "Bi": 37, "Zn": 20}}, {"branches": 12, "range_cm-1": [398, 596], "kinetic_energy_percent": {"O": 96}}], "zero_point_energy_meV_per_atom": 59.1, "vibrational_free_energy_meV_per_atom": {"50 K": 59, "100 K": 56, "200 K": 45, "298 K": 26, "600 K": -71, "1000 K": -256}, "vibrational_entropy_J_per_K_mol_atoms": {"50 K": 2.3, "100 K": 6.7, "200 K": 15.3, "298 K": 22.6, "600 K": 38.0, "1000 K": 50.2}, "isochoric_heat_capacity_J_per_K_mol_atoms": {"50 K": 4.2, "100 K": 9.0, "200 K": 16.1, "298 K": 19.9, "600 K": 23.5, "1000 K": 24.4}, "isochoric_specific_heat_at_298_K_J_per_g_K": 0.309, "mean_on_site_force_constant_N_per_m": {"Bi": 434, "Zn": 66, "O": 173}, "rms_displacement_along_one_axis_at_298_K_Å": {"Bi": 0.074, "Zn": 0.098, "O": 0.087}, "rms_displacement_along_one_axis_at_0_K_Å": {"Bi": 0.029, "Zn": 0.048, "O": 0.056}, "rms_displacement_by_axis_at_298_K_Å": {"Bi": {"c": 0.089, "perpendicular to c": 0.066}, "Zn": {"c": 0.103, "perpendicular to c": 0.096}, "O": {"c": 0.089, "perpendicular to c": 0.086}}}, "ground_state": {"method": "r²SCAN", "program": "dft", "energy_above_hull_meV_per_atom": 162, "magnetic_order": "none"}, "notes_on_the_results": {"notes": ["With so small a gap the electrons are smeared by 0.15 eV, as a metal's are, which can put some of them across it.", "The band gap in r²SCAN is too small for Born charges, so the LO–TO splitting is left out near Γ, and the top of each band of modes may be too low. So may the highest frequency, and any gap between the bands may be too wide or not be real.", "The zone's boundary is listed only where a wave doubles the cell. The softest mode there has 85% of its kinetic energy on Bi and 15% on O, and moves the atoms mostly perpendicular to c. Bi moves furthest.", "The remaining notes are on the crystal's structure and ground state.", "Another structure of this formula, one built by analogy with a form of Bi₂MgO₆, in space group P4_2/mnm, lies 114 meV per atom below the crystal."]}, "run_times": {"this_property": ["r²SCAN single point (9 atoms, 640 k-points): 13 s on 4 vCPUs (AMD EPYC).", "r²SCAN single point, 28 runs: from 8 s (9 atoms, 640 k-points) to 52 s (18 atoms, 320 k-points) on 16 vCPUs, summing to 11 min.", "phonopy, phonon spectrum and thermal properties from given force constants (9 atoms): 2 s on 4 vCPUs (Intel Xeon).", "phonopy, phonon density of states from given force constants (9 atoms): 1 s on 4 vCPUs (Intel Xeon).", "phonopy, phonon dispersion from given force constants (9 atoms): 1 s on 4 vCPUs (Intel Xeon).", "Together these used 2.8 vCPU-hours."]}}